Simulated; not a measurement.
{"formula": "Y12Rh6Bi", "space_group": "Im-3", "property": "relaxed structure and formation energy", "method": {"name": "r²SCAN", "program": "dft", "known_error": "On alloys and other crystals with few anions or none in our tests, it missed measured formation enthalpies by 0.05 eV per atom and volumes by 1.5% on average. Its competing phases and elements may have used any of our builds. Put on one zero, their energies agreed within 0.13 meV per atom in nine of ten, but about one magnetic run in fifty ended in another state."}, "notes": ["A learned potential took the relaxation's first steps, and DFT finished it. No distortion of lower symmetry was looked for, except any that an order of spins or orbitals brings, so the crystal may be unstable against one.", "The values with spin–orbit coupling rest on a further run, with no atom moved. All the others leave it out.", "The hull is built from a list of measured and predicted phases of these elements, in the same method. Most of those were relaxed by a learned potential and then loosely by DFT, which in a few left the potential's cell as it was.", "In our tests the cohesive energies of 22 transition metals missed by 0.4 eV per atom on average, and a compound carries its elements' errors in proportion.", "Without spin–orbit coupling, which lowers free atoms of Tl, Pb, Bi and Po, the cohesive energy is too high.", "The states at the Fermi level are averaged over about 0.1 eV.", "The formation energy is relative to hcp Y (ferromagnetic in r²SCAN, unlike the real metal; the moments lower that metal by about 40 meV per Y atom), fcc Rh and rhombohedral Bi.", "Our list of phases has no other structure of this formula, so none was compared."], "values": {"formation_energy_eV_per_atom": -0.681, "energy_above_hull_meV_per_atom": 68, "cohesive_energy_eV_per_atom": 5.12, "band_gap_eV": 0.0, "states_at_fermi_level_per_eV_per_atom": 0.74, "unenhanced_sommerfeld_coefficient_mJ_per_K2_per_mol_of_atoms": 1.73, "density_g_per_cm3": 6.4, "volume_Å3_per_atom": 25.85, "magnetic_order": "none", "formation_energy_with_spin_orbit_eV_per_atom": -0.674, "band_gap_with_spin_orbit_eV": 0.0, "states_at_fermi_level_with_spin_orbit_per_eV_per_atom": 0.7, "dimensions_of_bonding": 3, "is_polar": false, "nearest_neighbours_Å": {"Rh–Rh": 2.53, "Y–Rh": 2.63, "Y–Bi": 3.59}, "neighbours": {"Y": "3 Rh (1 at 2.63 and 2 at 3.02 Å), 1 Bi at 3.59 Å and 4 Y at 3.61 Å [1 more Rh at 3.52 Å]", "Rh": "1 Rh at 2.53 Å and 6 Y (2 at 2.63 and 4 at 3.02 Å)", "Bi": "12 Y at 3.59 Å [icosahedron]"}, "lowest_mixture_of_other_formulas": [{"formula": "Y5Rh3", "space_group": "P4/ncc", "share_of_atoms": 0.716, "formation_energy_eV_per_atom": -0.737, "structure_is_by_analogy": true}, {"formula": "Y5RhBi2", "space_group": "Pnma", "share_of_atoms": 0.21, "formation_energy_eV_per_atom": -0.851, "structure_is_by_analogy": true}, {"formula": "Y5Rh2", "space_group": "C2/c", "share_of_atoms": 0.074, "formation_energy_eV_per_atom": -0.586, "structure_is_by_analogy": true}], "energy_above_that_mixture_meV_per_atom": 68}, "structure": {"cell": {"a": 9.941}, "sites": [["Y", "24g", 0, 0.1938, 0.3044], ["Rh", "12e", 0.1274, 0, 0.5], ["Bi", "2a", 0, 0, 0]], "relaxed_in": "r²SCAN", "before_relaxation": {"source": "a calculated one from the Alexandria database", "space_group": "Im-3", "cell": {"a": 9.968}, "sites": [["Y", "24g", 0, 0.1922, 0.3028], ["Rh", "12e", 0.129, 0, 0.5], ["Bi", "2a", 0, 0, 0]]}}, "notes_on_the_results": {"notes": ["No lower state came from starting with parallel or opposed spins. The first, coarse run had moments, which died in the relaxation."]}, "run_times": {"relaxation_and_ground_state": ["The learned potential PET-MAD, first guess at the structure, which DFT may not use (19 atoms): 12 s on 4 vCPUs (AMD EPYC).", "r²SCAN single point, 5 runs (19 atoms): from 19 s (4×4×4 k-mesh, light settings) to 47 s (4×4×4 k-mesh, spin-polarised, light settings) on 4 vCPUs (Intel Xeon), summing to 3.1 min.", "r²SCAN single point, 6 runs: from 13 s to 64 s (both of those: 38 atoms, 32 k-points, spin-polarised, light settings) on 16 vCPUs, summing to 2.7 min.", "r²SCAN relaxation (19 atoms, 5×5×5 k-mesh, spin-polarised, 5 steps): 14 s on 16 vCPUs (AMD EPYC).", "r²SCAN single point with band energies (19 atoms, 5×5×5 k-mesh, bands at 35 k-points): 20 s on 16 vCPUs (Intel Xeon).", "r²SCAN single point with density of states (19 atoms, 32 k-points, 256-point k-mesh for the density of states): 5 s on 16 vCPUs (AMD EPYC).", "r²SCAN+SOC single point with density of states (19 atoms, 32 k-points, 256-point k-mesh for the density of states): 23 s on 16 vCPUs (Intel Xeon).", "Together these used 73 vCPU-minutes."]}}